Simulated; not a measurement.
{"formula": "ScRh3Ga2", "space_group": "Cmmm", "property": "relaxed structure and formation energy", "method": {"name": "r²SCAN", "program": "dft", "known_error": "On alloys and other crystals with few anions or none in our tests, it missed measured formation enthalpies by 0.05 eV per atom and volumes by 1.5% on average. Its competing phases and elements may have used any of our builds. Put on one zero, their energies agreed within 0.13 meV per atom in nine of ten, but about one magnetic run in fifty ended in another state."}, "notes": ["A learned potential took the relaxation's first steps, and DFT finished it. No distortion of lower symmetry was looked for, except any that an order of spins or orbitals brings, so the crystal may be unstable against one.", "The hull is built from a list of measured and predicted phases of these elements, in the same method. Most of those were relaxed by a learned potential and then loosely by DFT, which in a few left the potential's cell as it was.", "In our tests the cohesive energies of 22 transition metals missed by 0.4 eV per atom on average, and a compound carries its elements' errors in proportion.", "The states at the Fermi level are averaged over about 0.1 eV.", "A label such as Rh1 counts that element's sites, in the structure's order.", "The formation energy is relative to hcp Sc (ferromagnetic in r²SCAN, unlike the real metal; the moments lower that metal by about 40 meV per Sc atom), fcc Rh and α-Ga."], "structure": {"cell": {"a": 4.26, "b": 12.729, "c": 3.183}, "sites": [["Sc", "2a", 0, 0, 0], ["Rh", "2c", 0.5, 0, 0.5], ["Rh", "4j", 0, 0.1726, 0.5], ["Ga", "4i", 0, 0.336, 0]], "relaxed_in": "r²SCAN", "before_relaxation": {"source": "a calculated one from the Alexandria database", "space_group": "Cmmm", "cell": {"a": 4.303, "b": 12.832, "c": 3.215}, "sites": [["Sc", "2a", 0, 0, 0], ["Rh", "2c", 0.5, 0, 0.5], ["Rh", "4j", 0, 0.1727, 0.5], ["Ga", "4i", 0, 0.3364, 0]]}}, "values": {"formation_energy_eV_per_atom": -0.914, "energy_above_hull_meV_per_atom": 30, "cohesive_energy_eV_per_atom": 5.25, "band_gap_eV": 0.0, "states_at_fermi_level_per_eV_per_atom": 0.31, "unenhanced_sommerfeld_coefficient_mJ_per_K2_per_mol_of_atoms": 0.73, "density_g_per_cm3": 9.49, "volume_Å3_per_atom": 14.38, "magnetic_order": "none", "dimensions_of_bonding": 3, "is_polar": false, "nearest_neighbours_Å": {"Rh–Ga": 2.62, "Sc–Rh": 2.66}, "neighbours": {"Sc": "8 Rh (4 at 2.66 and 4 at 2.71 Å), 4 Ga at 2.98 Å and 2 Sc at 3.18 Å", "Rh1": "4 Ga at 2.62 Å, 4 Sc at 2.66 Å and 4 Rh at 3.06 Å", "Rh2": "6 Ga (2 at 2.62 and 4 at 2.66 Å), 2 Sc at 2.71 Å and 4 Rh (2 at 2.90 and 2 at 3.06 Å)", "Ga": "8 Rh (4 at 2.62 and 4 at 2.66 Å), 2 Sc at 2.98 Å and 2 Ga at 3.06 Å"}, "lowest_mixture_of_other_formulas": [{"formula": "ScRh4Ga3", "space_group": "R-3m", "share_of_atoms": 0.667, "formation_energy_eV_per_atom": -0.897, "structure_is_by_analogy": true}, {"formula": "ScRh2Ga", "space_group": "Fm-3m", "share_of_atoms": 0.333, "formation_energy_eV_per_atom": -1.038, "structure_is_from": "the Materials Project"}], "energy_above_that_mixture_meV_per_atom": 30}, "notes_on_the_results": {"notes": ["Another structure of this formula, one built by analogy with a form of ScRh₃In₂, in space group P-3m1, lies 27 meV per atom below the crystal. That structure has a formation energy of −0.941 eV per atom and 14.4 Å³ per atom, and is listed with 6 atoms in its primitive cell. On its own mesh of k-points, that structure's gap is zero in r²SCAN.", "The relaxed crystal is itself among the listed phases, one from Alexandria.", "No lower state came from starting with parallel spins."]}, "run_times": {"relaxation_and_ground_state": ["The learned potential PET-MAD, first guess at the structure, which DFT may not use (6 atoms): 18 s on 4 vCPUs (AMD EPYC).", "r²SCAN single point, 5 runs (6 atoms): from 4 s (384 k-points, light settings) to 15 s (384 k-points, spin-polarised, light settings) on 4 vCPUs, summing to 43 s.", "r²SCAN relaxation (6 atoms, 384 k-points, 5 steps): 11 s on 4 vCPUs (Intel Xeon 6975P-C).", "r²SCAN single point with band energies (6 atoms, 480 k-points, bands at 415 k-points): 25 s on 4 vCPUs (AMD EPYC).", "Together these used 6.5 vCPU-minutes."]}}